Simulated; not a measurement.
{"formula": "C6H8ClN3O5", "space_group": "P-1", "property": "refractive index and optical absorption", "method": {"name": "r²SCAN+rVV10 by independent particles, moved to HSE06's gap, without excitons, local fields, phonons or spin–orbit coupling", "program": "dft", "known_error": "In our tests on three crystals of molecules or rare-gas atoms the refractive index was 6 to 9% too high, partly because their relaxed cells are denser than the measured ones."}, "notes": ["Local fields, which are strong in a molecule or a molecular ion, would lower the index most along its bonds, and can halve the birefringence, though they hardly changed a carbonate's.", "The onsets rest on HSE06's gap, which is too narrow in such crystals, and leave out excitons, which lower a real edge and so take back much of that error, or reverse it. In our two tests, that gap lay 0.3 and 0.4 eV above the measured edge of absorption.", "Coordinates of k are in the reciprocal axes of the conventional cell.", "The remaining notes are on the crystal's structure and ground state.", "In a crystal of molecules, the gap in r²SCAN+rVV10 was typically 35 to 45% narrower than by G₀W₀ in our tests."], "values": {"refractive_index_at_long_wavelengths": 1.74, "electronic_permittivity": 3.03, "refractive_index_at_589_nm": 1.79, "refractive_index_at_589_nm_by_polarisation": {"at 24° from a": 1.54, "at 37° from c": 1.84, "nearly perpendicular to the ac plane": 1.95}, "birefringence_at_long_wavelengths": 0.356, "birefringence_at_589_nm": 0.411, "abbe_number": 22, "onset_of_direct_absorption_at_1_per_μm_eV": 4.27, "onset_above_band_gap_eV": 0.1, "onset_of_direct_absorption_at_10_per_μm_eV": 4.27, "direct_absorption_at_589_nm_per_μm": 0, "efficiency_of_an_ideal_solar_cell_0.5_μm_thick_by_direct_absorption_percent": 0.0}, "structure": {"cell": {"a": 7.064, "b": 7.82, "c": 8.587, "alpha": 72.96, "beta": 77.11, "gamma": 86.51}, "sites": [["C", "2i", 0.1136, 0.4255, 0.2132], ["C", "2i", 0.1552, 0.5908, 0.0937], ["C", "2i", 0.1921, 0.2794, 0.163], ["C", "2i", 0.2705, 0.6085, 0.934], ["C", "2i", 0.306, 0.2966, 1.0011], ["C", "2i", 0.3484, 0.4602, 0.8828], ["H", "2i", 0.0109, 0.7966, 0.1969], ["H", "2i", 0.0263, 0.4152, 0.3365], ["H", "2i", 0.0439, 0.1551, 0.5652], ["H", "2i", 0.1666, 0.1469, 0.2499], ["H", "2i", 0.2481, 0.21, 0.5751], ["H", "2i", 0.3547, 0.8552, 0.7441], ["H", "2i", 0.3623, 0.1766, 0.9689], ["H", "2i", 0.4372, 0.4733, 0.7596], ["O", "2i", 0.1102, 0.2132, 0.6233], ["O", "2i", 0.1855, 0.8924, 0.5025], ["O", "2i", 0.3067, 0.6273, 0.436], ["O", "2i", 0.4438, 0.9081, 0.2678], ["O", "2i", 0.4971, 0.789, 0.5415], ["N", "2i", 0.1047, 0.7608, 0.0967], ["N", "2i", 0.1788, 0.8795, 0.9569], ["N", "2i", 0.2786, 0.7886, 0.8598], ["Cl", "2i", 0.3576, 0.8027, 0.435]], "relaxed_in": "r²SCAN+rVV10", "starting_structure": "a measured one from the Crystallography Open Database"}, "ground_state": {"method": "r²SCAN+rVV10", "program": "dft", "energy_above_hull_meV_per_atom": 575, "magnetic_order": "none"}, "notes_on_the_results": {"notes": ["Every transition is moved up by 0.79 eV, which makes the least direct gap 4.27 eV, as in HSE06. The band gap in HSE06 is 4.17 eV, and without phonons nothing is absorbed between the two.", "The transition across r²SCAN+rVV10's least direct gap, at a point near k = (0.28, 0, 0.29), is weak: its Kane energy 2|p|²/m is 0.29 eV, as a mean over polarisations. The first transition at that point whose mean Kane energy is 1 eV or more lies 0.72 eV higher. But absorption is strong just above that gap, so the transition across the least direct gap doesn't describe the edge.", "Some polarisation reaches 1 per μm at 4.27 eV, and at 4.93 eV all of them do, a spread of 0.66 eV. The first polarisation lies at 44° from c and the last at 13° from a, 80° apart.", "Up to 11 eV, the mean ε₂, smoothed by 0.1 eV, has peaks of 5.8 at 5.0 eV, 3.0 at 6.2 eV, 3.0 at 6.5 eV and 2.8 at 9.5 eV.", "The remaining notes are on the crystal's structure and ground state.", "Its volume ends 10% smaller than in the measured structure from which it began. The calculation leaves out thermal and zero-point expansion."]}, "run_times": {"this_property": ["HSE06 single point with band energies (46 atoms, 18 k-points, bands at 7 k-points): 26 s on 16 vCPUs (AMD EPYC).", "r²SCAN+rVV10 single point with independent-particle optics (46 atoms, 48 k-points, 193 bands, k·p interpolation between the k-points): 62 s on 16 vCPUs (Intel Xeon).", "r²SCAN+rVV10 single point with independent-particle optics (46 atoms, 48 k-points, 1 k-point for the optics, 64 empty bands): 18 s on 16 vCPUs (AMD EPYC).", "Together these used 28 vCPU-minutes."]}}